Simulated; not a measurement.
{"fragment": "HI", "formula": "HI", "face": "γ-TiAl(110)", "about": "Part of a network of reactions for the thermal atomic layer deposition of TiAl on itself. The slab was cut from the crystal at rev-vdW-DF2's lattice (a = 2.808, c = 4.064 Å), and is 8.4 Å thick, with its lowest 57% of atoms held and Al outermost. Its indices are those of the usual four-atom cell, whose a is √2 times that one. In rev-vdW-DF2 it had the lowest surface energy, by only 1 to 3%, of 8 endings of 5 low-index faces that aren't polar, each in its smallest cell, at chemical potentials midway between those of the film's equilibria with its two neighbouring solids. In rev-vdW-DF2's tests of this slab with Cl, CO and an adatom, a finer k-mesh than the energies' moved an energy of adsorption by up to 0.02 eV (1.3%), a wider cell (where the site was the same) by 0.02 eV (1.4%), and more held layers by 0.09 eV (6.0%), where the percentages are of those energies' mean size. The film is taken to be this form of the crystal, though it may grow in another, or be amorphous. The clean slab has no moment in rev-vdW-DF2, but r²SCAN+rVV10 has a magnetic state that is 5 meV an atom lower, which isn't used.", "method": "Plane-wave PAW DFT. rev-vdW-DF2 made the structures and vibrations, from starts that learned potentials proposed, and r²SCAN+rVV10, optB88-vdW and RPBE are single points on those structures. optB88-vdW is close kin to rev-vdW-DF2, so their agreement shows little, and RPBE has no dispersion, so it binds large fragments too weakly. A star marks what is adsorbed. Each fragment is alone in its cell on a clean face, where a film that grows is crowded and rough. Energies are electronic, with no zero-point energy unless they say so. The slab is Al48Ti36, with its lowest 48 atoms held, in a cell of 1.37 nm² by 27.5 Å, with a dipole correction. Its k-mesh is 2×2 shifted for structures and 3×3 for energies, which are extrapolated from a Gaussian smearing of 0.2 eV. Each energy had a search for lower electronic states. rev-vdW-DF2's also tested for a magnet, and the other methods have spin only where it found one. Free molecules and solids were relaxed in rev-vdW-DF2 too, in cells and meshes of their own, and each method has one cutoff for them and the slab. Atoms count as bonded within 1.22 times the sum of their covalent radii plus 0.1 Å, and hollows of different stacking aren't told apart. Wavenumbers are with the slab held still, so by the reduced mass the stretch of a bond to one of its atoms is too low, by up to about half where that atom is much the lighter.", "search": "The learned potential PET-MAD relaxed 32 starts, which were made by docking it at random sites. It then tried 16 changes to the lowest. Another learned potential relaxed 48 more starts. DFT relaxed 4 of the proposed structures.", "known_errors": ["Against 9 binding energies of H, O and small molecules on Ru, Rh and Ir, derived from measurements, the mean absolute error was 0.33 eV (29% of the mean size) in rev-vdW-DF2, 0.49 (43%) in r²SCAN+rVV10, 0.33 (29%) in optB88-vdW and 0.29 (25%) in RPBE. In rev-vdW-DF2, all of them were too strong. RPBE's error is mostly that of NH₃ and two alkanes, which it binds too weakly or not at all. In rev-vdW-DF2, 7 differences between them of over 0.2 eV (0.61 on average) were 25% off, and 100% had the right sign. So rev-vdW-DF2 missed our pass mark (0.2 eV and 25%, with differences under 50% off and 85% right in sign). Trends between faces are barely tested. No measured case had a halogen, a precursor or a large ligand, or was on Mo or a compound.", "A random 75 early fragments were searched again, about three times as hard and from another seed. In rev-vdW-DF2 that found a state over 0.1 eV lower (3% of a mean formation energy) in 6 of them, by at most 0.8 eV. The larger ones among them had had about 50 to 65 starts on PET-MAD, where later ones have 112."], "first_starts_that_became_something_else_on_PET-MAD": {"H* + I*": 21}, "adsorption_energy_eV": {"reaction": "HI(g) → HI*", "rev-vdW-DF2": -0.29, "r²SCAN+rVV10": -0.27, "optB88-vdW": -0.33, "RPBE": 0.02, "range": "0.35 eV, 154% of their mean size (0.06 eV without RPBE)", "signs": "too near zero to tell"}, "desorption": {"about": "Whole, by detailed balance with an ideal gas, assuming that every collision sticks with no barrier, on 15 sites a nm². It may react sooner. The adsorbate's atoms vibrate harmonically on a rigid slab, with imaginary modes and those under 50 cm⁻¹ raised to that, which understates the entropy of what is loosely bound.", "°C": [200, 300, 400], "rev-vdW-DF2_zero_point_change_on_adsorbing_eV": 0.02, "free_energy_of_adsorption_at_10_Pa_eV": {"rev-vdW-DF2": [0.74, 0.95, 1.15], "r²SCAN+rVV10": [0.76, 0.97, 1.18], "optB88-vdW": [0.71, 0.91, 1.12]}, "log10_rate_constant_per_s": {"rev-vdW-DF2": [11.8, 12.2, 12.4], "r²SCAN+rVV10": [12.0, 12.3, 12.6], "optB88-vdW": [11.4, 11.8, 12.1], "range": [0.6, 0.5, 0.5]}, "unbound_at_this_structure_or_too_weakly_bound_for_a_rate_in": ["RPBE"]}, "in_rev-vdW-DF2": {"bonded": "no bond to the slab", "bonds_to_the_slab_Å": "none, and the nearest contact is 3.59 Å", "own_bonds_Å": {"I1–H2": 1.66}, "bader_charge_e": -0.08, "bader_charges_e": {"I1": 0.01, "H2": -0.08}, "work_function_eV": {"clean": 4.29, "with_it": 4.17}, "largest_move_of_a_slab_atom_Å": 0.02, "wavenumbers_cm-1": "10 16 33 210 228 2034", "structure_Å": "I1 0.00 0.00 2.96; H2 0.00 0.00 4.61"}, "run_times": ["a search for a fragment's poses with the learned potential PET-MAD (86 atoms): 133 s on 16 vCPUs (AMD EPYC).", "relaxations with a learned potential, and not DFT (86 atoms): 3 s on one shared H100.", "rev-vdW-DF2 relaxation of a slab, 5 runs (84 to 86 atoms): 24 to 221 s each on 16 vCPUs (AMD EPYC, Intel Xeon).", "rev-vdW-DF2 single point on a slab, with a search for lower electronic states, 3 runs (84 to 86 atoms): 22 to 621 s each on 16 vCPUs (AMD EPYC, Intel Xeon).", "r²SCAN+rVV10 single point on a slab, with a search for lower electronic states, 2 runs (84 to 86 atoms): 122 to 261 s each on 16 vCPUs (AMD EPYC).", "optB88-vdW single point on a slab, with a search for lower electronic states, 2 runs (84 to 86 atoms): 37 to 133 s each on 16 vCPUs (AMD EPYC, Intel Xeon).", "RPBE single point on a slab, with a search for lower electronic states, 2 runs (84 to 86 atoms): 27 to 29 s each on 16 vCPUs (AMD EPYC).", "rev-vdW-DF2 force constants of an adsorbate by finite differences in the DFT code (86 atoms): 146 s on 16 vCPUs (AMD EPYC)."]}